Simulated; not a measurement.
{"formula": "Sr2Ca6IrAg", "space_group": "Fm-3m", "property": "electric field gradients and quadrupole couplings", "method": {"name": "r²SCAN", "program": "dft", "known_error": "In our tests on 74 crystals, 83 quadrupole couplings of various elements lay typically 10% from the measured ones, and within 25% four times in five, though small ones can be far off."}, "notes": ["The gradients are for atoms at rest. Vzz is the tensor's principal value of largest size. A coupling is the size of eQVzz/h, for the isotope's tabulated quadrupole moment Q (Stone, IAEA, INDC(NDS)-0833, 2021).", "Spin–orbit coupling is left out, which can move the gradients at and beside Ir. In our tests it moved some heavy elements' by next to nothing, and Bi's in Bi₂Se₃ by over half."], "structure": {"cell": {"a": 11.596}, "sites": [["Sr", "8c", 0.25, 0.25, 0.25], ["Ca", "24e", 0.239, 0, 0], ["Ir", "4a", 0, 0, 0], ["Ag", "4b", 0.5, 0.5, 0.5]], "relaxed_in": "r²SCAN", "starting_structure": "a calculated one from the Alexandria database"}, "values": {"sites": {"Sr": {"Vzz_1e21_V_per_m2": 0.0}, "Ca": {"Vzz_1e21_V_per_m2": -3.78, "asymmetry": 0.0, "Vzz_axis": "along ⟨100⟩ (along its bonds to Ag and Ir)", "isotope": "43Ca", "quadrupole_coupling_size_MHz": 3.73, "highest_NQR_line_MHz": 0.799}, "Ir": {"Vzz_1e21_V_per_m2": 0.0}, "Ag": {"Vzz_1e21_V_per_m2": 0.0}}}, "ground_state": {"method": "r²SCAN", "program": "dft", "energy_above_hull_meV_per_atom": 39, "magnetic_order": "none"}, "notes_on_the_results": {"notes": ["Among the atoms of Ca, Vzz lies along 3 different directions."]}, "run_times": {"this_property": ["r²SCAN single point with electric field gradients (10 atoms, 1,024 k-points): 9 s on 16 vCPUs (AMD EPYC).", "r²SCAN single point with electric field gradients (10 atoms, 8×8×8 k-mesh): 17 s on 4 vCPUs (AMD EPYC).", "Together these used 3.5 vCPU-minutes."]}}